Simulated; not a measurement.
{"formula": "MnPd4Te", "space_group": "C2/m", "property": "Bader charges", "method": {"name": "r²SCAN, with Bader's analysis of the density", "program": "our DFT code", "known_error": "In our tests on over 100 crystals, our DFT code's and VASP's mean charges of an element differed by 0.01 e in the median, and by about 0.3 e at most, in perchlorates, where our DFT code's match a calculation with all the electrons."}, "notes": ["Sites are numbered by element in the order of the structure's list, and are given only where an element's atoms differ by 0.05 e or more.", "A Bader charge is not an oxidation state: in a salt it's usually smaller, and in an alloy it also counts how the atoms share the space.", "Our own script averages the atoms' charges, and gives any maximum of the density on a bond between two like atoms of a non-metal or metalloid to those atoms.", "Electrons between the atoms, as in an electride, count as an atom's unless the density has a maximum there.", "The values leave out spin–orbit coupling.", "The remaining notes are on the crystal's structure and ground state.", "r²SCAN can give a metal moments that are too large, or that the real one lacks, and can choose the wrong order."], "caution": "The crystal's structure or ground state is in some doubt; see the notes after the results.", "values": {"mean_charges_e": {"Mn": 0.95, "Pd": -0.29, "Te": 0.21}, "charges_of_unlike_sites_e": {"Pd1": -0.32, "Pd2": -0.26}, "mean_basin_volumes_Å3": {"Mn": 11.4, "Pd": 16.6, "Te": 19.0}}, "structure": {"cell": {"a": 4.745, "b": 8.723, "c": 4.782, "beta": 102.08}, "sites": [["Mn", "2a", 0, 0, 0], ["Pd", "4g", 0, 0.3369, 0], ["Pd", "4h", 0, 0.1607, 0.5], ["Te", "2d", 0, 0.5, 0.5]], "relaxed_in": "r²SCAN", "starting_structure": "a calculated one from the Alexandria database"}, "ground_state": {"method": "r²SCAN", "program": "our DFT code", "energy_above_hull_meV_per_atom": 88, "magnetic_order": "antiferromagnetic"}, "notes_on_the_results": {"notes": ["The remaining notes are on the crystal's structure and ground state.", "The crystal's relaxation moved far from the starting structure.", "The crystal's relaxation began in space group P2_1/c with 12 atoms in the primitive cell, and ended within 0.03 Å of the higher symmetry of space group C2/m."]}, "run_times": {"this_property": ["Our DFT code, r²SCAN single point with Bader charges (48 atoms, 144 k-points, spin-polarised): 16 min on 16 vCPUs (Intel Xeon)."]}}